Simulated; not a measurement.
{"formula": "Ti3VMn2", "space_group": "P4/mmm", "property": "magnetic ground state among collinear orders", "method": {"name": "r²SCAN", "program": "dft", "known_error": "On metals of V to Ni other than oxides and halides in our tests, it told rightly whether a magnet has a net moment or is an antiferromagnet in 82 of 96, made strong magnets' net moments 14% too large on average, and gave moments to 13 of 22 that have no magnetic order. Its competing phases and elements may have used any of our builds. Put on one zero, their energies agreed within 0.13 meV per atom in nine of ten, but about one magnetic run in fifty ended in another state."}, "notes": ["The moments are spins alone, and a site's is that within a sphere whose radius is about 0.4 of its atom's shortest bond.", "A label such as Ti1 counts that element's sites, in the structure's order.", "Moments that are too large can reverse the polarisation's sign, as they do in iron.", "In our tests r²SCAN made most magnetic metals' net moments too large, a few by over half. A weak moment can be several times too large, and even a large one may not be real."], "caution": "Some of these results are doubtful; see the notes after them.", "values": {"magnetic_order": "ferrimagnetic", "kind_of_order_is_decided_in_this_method": true, "net_moment_μB_per_formula_unit": 2.53, "magnetisation_T": 0.33, "site_moments_μB": {"Ti1": -1.02, "Ti2": -0.57, "V": [1.88, -1.88], "Mn": [2.91, 2.64]}, "spin_polarisation_at_fermi_level_percent": -51, "list_of_orders": [{"order": "spins opposed in all of the Mn–Ti1 pairs at 2.67 Å, none of the Mn–Mn pairs at 2.92 Å, all of the Mn–V pairs at 3.10 Å and none of the V–V pairs at 3.16 Å", "energy_meV_per_magnetic_atom": 0}, {"order": "spins opposed in all of the Mn–Ti1 pairs at 2.67 Å, none of the Mn–Mn pairs at 2.92 Å, none of the Mn–V pairs at 3.10 Å and none of the V–V pairs at 3.16 Å", "energy_meV_per_magnetic_atom": 35}, {"order": "spins opposed in none of the Mn–Mn pairs at 2.92 Å, all of the Mn–V pairs at 3.10 Å and half of the V–V pairs at 3.16 Å (no moment on Ti)", "energy_meV_per_magnetic_atom": 68}]}, "structure": {"cell": {"a": 3.127, "c": 9.258}, "sites": [["Ti", "1a", 0, 0, 0], ["Ti", "2g", 0, 0, 0.3262], ["V", "1d", 0.5, 0.5, 0.5], ["Mn", "2h", 0.5, 0.5, 0.1591]], "relaxed_in": "r²SCAN", "starting_structure": "a calculated one from the Alexandria database"}, "ground_state": {"method": "r²SCAN", "program": "dft", "energy_above_hull_meV_per_atom": 62}, "notes_on_the_results": {"notes": ["By their coarse meshes of k-points, the list's energies can be several meV off.", "The polarisation is averaged over about 0.1 eV, and is negative since it favours the minority spin.", "Spins are parallel out to 2.95 Å, and opposed in half of the V–V pairs at 3.13 Å and in half of the Mn–V pairs at 3.16 Å.", "This is the lowest state found from 16 collinear starts. The list's distances and energies, per V or Mn atom, are from rougher runs with fewer k-points, on the structure relaxed from parallel spins. The order that ends lowest has all of Mn–Ti1 at 2.67 Å, none of Mn–Mn at 2.92 Å, half of Mn–V at 3.10 Å and half of V–V at 3.16 Å opposed. With the two compared states relaxed and with the full k-points, this state lies 14.3 meV per V or Mn atom below the state that a start with parallel spins led to. The order that is lowest in the list ends 14.3 meV per V or Mn atom above this one. Some spins of a parallel start turned over by themselves, so there is no relaxed parallel state to compare with. The list leaves out further states.", "In its magnetic order, a distortion strains the crystal by up to 1.5% and shifts atoms by up to 0.04 Å, which is averaged out in the structure that is given."]}}